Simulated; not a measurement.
{"formula": "RbAmI6", "space_group": "P-1", "property": "effective masses", "method": {"name": "r²SCAN+rVV10 without spin–orbit coupling or phonons, as the bare bands' conductivity masses, averaged over each edge's carriers at 300 K", "program": "The DFT code and BoltzTraP2 26.3.1", "known_error": "We have no test on magnets or on f bands, whose masses depend strongly on the functional."}, "notes": ["A carrier's mass is the harmonic mean over directions.", "The distance to the next band is the least at one k-point, among the states within 0.1 eV of the edge.", "A density-of-states mass is that of one band with both spins which would hold as many carriers.", "The moments are held in their order, which a real crystal may have lost at 300 K. Another order, even of nearly the same energy, can halve or double a heavy mass.", "In reality an actinide's 5f bands are much changed by spin–orbit coupling and by correlation, which are left out, so the figures for any edge that is made of them are only a rough guide.", "Coordinates of k are in the reciprocal axes of the conventional cell.", "The remaining notes are on the crystal's structure and ground state.", "Nearly all the compounds of Am from which the hull is built are copies of like elements' compounds, so a missing competing phase is likelier than usual.", "A partly filled 5f shell has several states in r²SCAN, and a calculation can end in one that is up to 0.1 eV per atom above the lowest, with another gap and another ranking of the magnetic orders. An order of the 5f electrons can distort a crystal far more here than it really does: in our tests it strained a cubic one by 3.5%. In our tests against measurement, r²SCAN bound trivalent americium too weakly, by about 0.8 eV for each Am atom, and tetravalent by 0.4. So it can make americium divalent where it really isn't.", "r²SCAN puts the filled 5f levels of americium too high and the empty ones too low, so the real gap may be much wider than r²SCAN's, as it was by 1.5 to 2 eV in our tests of three dioxides.", "The ground state's two gaps alone don't show whether spin–orbit coupling has inverted the bands.", "r²SCAN+rVV10 can choose the wrong magnetic order, or give one to a crystal that really has none."], "caution": "Some of these results are doubtful; see the notes after them.", "structure": {"cell": {"a": 6.15, "b": 7.522, "c": 7.675, "alpha": 78, "beta": 77.28, "gamma": 85.66}, "sites": [["Rb", "1a", 0, 0, 0], ["Am", "1h", 0.5, 0.5, 0.5], ["I", "2i", 0.047, 0.6138, 0.7258], ["I", "2i", 0.3198, 0.1206, 0.4445], ["I", "2i", 0.484, 0.7268, 0.1275]], "relaxed_in": "r²SCAN+rVV10", "starting_structure": "a guess, made by putting other elements into a known structure and scaling its cell"}, "values": {"electron_mass_mₑ": 1.4, "electron_masses_by_direction_mₑ": {"at 20° from [1−10]": 0.51, "at 15° from [110]": 9.5, "at 13° from the normal to the ab plane": 12}, "electron_density_of_states_mass_mₑ": 2.9, "effective_density_of_conduction_states_at_300_K_per_cm3": 1.3e+20, "conduction_bottom_at": "near k = (0.19, 0.39, −0.22)", "distance_to_the_next_conduction_band_of_its_spin_eV": 1.15, "distance_to_the_conduction_bottom_of_the_other_spin_eV": 1.17, "hole_mass_mₑ": 1.2, "hole_masses_by_direction_mₑ": {"at 6° from [011]": 0.66, "at 7° from [1−11]": 1.3, "at 24° from the normal to the bc plane": 5.8}, "hole_density_of_states_mass_mₑ": 1.6, "effective_density_of_valence_states_at_300_K_per_cm3": 5.3e+19, "valence_top_at": "near k = (0.25, 0, 0.04)", "distance_to_the_next_valence_band_of_its_spin_eV": 0.04, "distance_to_the_valence_top_of_the_other_spin_eV": 0.28}, "ground_state": {"method": "r²SCAN+rVV10", "program": "dft", "energy_above_hull_meV_per_atom": 71, "magnetic_order": "ferromagnetic", "kind_of_order_is_decided_in_this_method": false}, "notes_on_the_results": {"notes": ["Spin–orbit coupling, which is left out, takes much of r²SCAN+rVV10's gap, so the real masses may be far from these, and even several times lighter.", "The gap of these bands, 0.13 eV, is well under HSE06's, 1.04, so their edges may be other states than the real ones, or have other shapes.", "The remaining notes are on the crystal's structure and ground state.", "The crystal's relaxation began in space group C2/m with 8 atoms in the primitive cell, and didn't keep that symmetry.", "The ground state's moments on americium are the spins alone, without the orbital moments that spin–orbit coupling brings. The real moments on americium, and their order, may be quite different, or they may vanish.", "The magnetic order is undecided, since the lowest states are too close to rank with confidence.", "The gap depends on the order: in r²SCAN+rVV10 and on the same k-points, another state, with opposed spins and no net moment, has a gap that is 0.10 eV wider."]}, "run_times": {"this_property": ["r²SCAN+rVV10 single point with band energies, 6 runs (8 atoms, 120 k-points, spin-polarised): from 81 s (bands at 2 k-points) to 3.3 min (bands at 285 k-points) on 16 vCPUs (Intel Xeon), summing to 13 min.", "BoltzTraP2, band interpolation and Boltzmann transport (8 atoms, 6 bands, 598 irreducible k-points): 6 s on 4 vCPUs (Intel Xeon).", "Together these used 3.4 vCPU-hours."]}}